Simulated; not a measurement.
{"formula": "Na2CaUTe4", "space_group": "P2/m", "property": "Bader charges", "method": {"name": "r²SCAN+rVV10, with Bader's analysis of the density", "program": "our DFT code", "known_error": "In our tests on over 100 crystals, our DFT code's and VASP's mean charges of an element differed by 0.01 e in the median, and by about 0.3 e at most, in perchlorates, where our DFT code's match a calculation with all the electrons."}, "notes": ["Sites are numbered by element in the order of the structure's list, and are given only where an element's atoms differ by 0.05 e or more.", "A Bader charge is not an oxidation state: in a salt it's usually smaller, and in an alloy it also counts how the atoms share the space.", "Our own script averages the atoms' charges, and gives any maximum of the density on a bond between two like atoms of a non-metal or metalloid to those atoms.", "Electrons between the atoms, as in an electride, count as an atom's unless the density has a maximum there.", "The values leave out spin–orbit coupling.", "The remaining notes are on the crystal's structure and ground state.", "A partly filled 5f shell has several states in r²SCAN, and a calculation can end in one that is up to 0.1 eV per atom above the lowest, with another gap and another ranking of the magnetic orders. In our tests, r²SCAN's volumes for metals with moments on uranium ran from 4% too small to 7% too large.", "DFT can miss strong correlation in the 5f bands of uranium, so the real states at the Fermi level may be quite different.", "r²SCAN+rVV10 can give a metal moments that are too large, or that the real one lacks, and can choose the wrong order."], "caution": "The crystal's structure or ground state is in some doubt; see the notes after the results.", "structure": {"cell": {"a": 7.701, "b": 4.488, "c": 7.809, "beta": 109.12}, "sites": [["Na", "1a", 0, 0, 0], ["Na", "1e", 0.5, 0.5, 0], ["Ca", "1f", 0, 0.5, 0.5], ["U", "1g", 0.5, 0, 0.5], ["Te", "2m", 0.2561, 0, 0.737], ["Te", "2n", 0.2616, 0.5, 0.2629]], "relaxed_in": "r²SCAN+rVV10", "starting_structure": "a calculated one from the Alexandria database"}, "values": {"mean_charges_e": {"Na": 0.85, "Ca": 1.46, "U": 1.79, "Te": -1.24}, "charges_of_unlike_sites_e": {"Te1": -1.27, "Te2": -1.21}, "mean_basin_volumes_Å3": {"Na": 10.2, "Ca": 14.6, "U": 23.0, "Te": 49.3}}, "ground_state": {"method": "r²SCAN+rVV10", "program": "our DFT code", "energy_above_hull_meV_per_atom": 10, "magnetic_order": "ferromagnetic", "kind_of_order_is_decided_in_this_method": false}, "notes_on_the_results": {"notes": ["The remaining notes are on the crystal's structure and ground state.", "The ground state's moments on uranium are the spins alone, without the orbital moments that spin–orbit coupling brings. The real moments on uranium, and their order, may be quite different, and in many such metals they vanish.", "The magnetic order is undecided, since the lowest states are too close to rank with confidence."]}, "run_times": {"this_property": ["Our DFT code, r²SCAN+rVV10 single point with Bader charges (8 atoms, 392 k-points, spin-polarised): 1.8 min on 16 vCPUs (Intel Xeon)."]}}